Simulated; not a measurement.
{"formula": "Pd5Al2", "space_group": "Ibam", "property": "optical response and colour of a metal", "method": {"name": "r²SCAN", "program": "dft", "known_error": "In our tests on 21 metals, its reflectance near 633 nm missed the measured one by 4 percentage points in the median, but by 19 to 28 in copper, TiN and AuAl₂, and in an earlier test by 38 in VN."}, "notes": ["The spectrum is that of independent particles, without local fields or spin–orbit coupling. The free electrons' damping isn't calculated, but taken as 0.1 eV. The transitions between bands are smeared by 0.1 eV, and their lifetimes, which would smooth peaks and dips, are left out.", "A reflectance is a flat surface's at normal incidence, and the colour is that of its mirror reflection in daylight. They and ε are means over polarisations. The film is free-standing and has that mean ε, and the sunlight is AM1.5G. The sphere is far smaller than the wavelength, and a value for a range is a mean over photon energy.", "The lowest plasmon is taken as the first energy at which ε₁ rises through zero with an ε₂ under 2, or under 5 if that zero is sharp. The strongest peak of energy loss can lie far higher. Over 8 eV ε₁ often grazes zero, so the plasmon can be many eV wide, and another zero could have counted. Its energy hasn't been tested against measurement."], "caution": "The crystal's structure or ground state is in some doubt; see the notes after the results.", "structure": {"cell": {"a": 6.183, "b": 12.155, "c": 5.488}, "sites": [["Pd", "4a", 0, 0, 0.25], ["Pd", "8g", 0, 0.2304, 0.25], ["Pd", "8j", 0.1597, 0.4136, 0], ["Al", "8j", 0.2314, 0.6239, 0]], "relaxed_in": "r²SCAN", "starting_structure": "a calculated one from the Alexandria database"}, "values": {"unscreened_plasma_energy_of_free_electrons_eV": 4.61, "least_unscreened_plasma_energy_over_polarisations_eV": 4.35, "polarisation_of_plasmon_and_onset": "none, as they are those of the mean ε", "lowest_plasmon_eV": 15.95, "interband_onset_eV": null, "reflectance_percent": {"450 nm": 53, "550 nm": 55, "633 nm": 57, "650 nm": 58}, "permittivity_at_633_nm": {"ε1": -4.6, "ε2": 16}, "interband_ε2": {"0.5 eV": 94, "0.75 eV": 46, "1 eV": 30, "1.25 eV": 23, "1.5 eV": 20, "2 eV": 15, "3 eV": 11, "5 eV": 5.1}, "plasmonic_quality_−ε1/ε2_at_633_nm": 0.29, "colour_CIELAB": {"L*": 79, "a*": 0, "b*": 2, "C*": 2}, "sunlight_absorbed_by_an_opaque_piece_percent": 36, "daylight_through_a_10_nm_film_percent": 27, "width_of_hyperbolic_range_eV": 0.0, "absorption_of_a_small_sphere_in_water_um2_per_um3": {"400 to 700 nm": 19, "700 to 1350 nm": 5.5}, "mean_interband_ε2_from_800_to_2500_nm": 38}, "ground_state": {"method": "r²SCAN", "program": "dft", "energy_above_hull_meV_per_atom": 36, "magnetic_order": "none"}, "notes_on_the_results": {"notes": ["The free electrons' plasma energy is 4.61 eV (4.7 along a, 4.8 along b and 4.3 along c). The mean ε₁ first rises through zero at 6.20 eV, but with an ε₂ of 3.5 that is too damped to count as a plasmon. With such a loss a zero counts only if its width is under a fifth of its energy, and this one's width is 4.47 eV. The lowest zero that is sharp, or has little loss, is the plasmon at 15.95 eV.", "The mean ε₂ of the transitions between bands is already over 1 at 0.3 eV, the lowest energy that is looked at, so no onset is given. A clear window, in which it stays under 1 just above the plasmon, is looked for only where the plasmon lies under 5 eV.", "At 633 nm, by axis, ε is −8.8 + 15i along a, −5.6 + 15i along b and 0.67 + 18i along c. Depending on the polarisation, it reflects 63% along a, 57% along b and 51% along c, a contrast of 12 points.", "The absorption of a small sphere of it in water has no strong, clear peak between 0.5 and 5 eV, but rises to 88 μm² per μm³ by 5 eV. The sphere's plasmon needs ε₁ near −3.5 and a small ε₂.", "From 1.73 eV to 2.37 eV, ε₁ is negative for one polarisation and positive for another, and that is the widest of several such stretches. But to count as hyperbolic it has to be larger in size than ε₂ in both, and no such range is 0.05 eV wide. Within that stretch it comes nearest at 2.16 eV, where ε is −6.3 + 13i along a, −4.5 + 15i along b and 3.0 + 19i along c.", "The remaining notes are on the crystal's structure and ground state.", "The crystal lies 36 meV per atom above another structure of this formula, one built by analogy with a form of Pd₅Ga₂, in space group Pnma."]}, "run_times": {"this_property": ["r²SCAN single point with independent-particle optics (14 atoms, 320 k-points, 160-point k-mesh for the optics, 212 bands, k·p interpolation between the k-points): 4.0 min on 4 vCPUs (Intel Xeon Platinum 8259CL)."]}}